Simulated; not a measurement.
{"formula": "Sc2MoRu3", "space_group": "Cmmm", "property": "optical response and colour of a metal", "method": {"name": "r²SCAN", "program": "dft", "known_error": "In our tests on 21 metals, its reflectance near 633 nm missed the measured one by 4 percentage points in the median, but by 19 to 28 in copper, TiN and AuAl₂, and in an earlier test by 38 in VN."}, "notes": ["The spectrum is that of independent particles, without local fields or spin–orbit coupling. The free electrons' damping isn't calculated, but taken as 0.1 eV. The transitions between bands are smeared by 0.1 eV, and their lifetimes, which would smooth peaks and dips, are left out.", "A reflectance is a flat surface's at normal incidence, and the colour is that of its mirror reflection in daylight. They and ε are means over polarisations. The film is free-standing and has that mean ε, and the sunlight is AM1.5G. The sphere is far smaller than the wavelength, and a value for a range is a mean over photon energy.", "The lowest plasmon is taken as the first energy at which ε₁ rises through zero with an ε₂ under 2, or under 5 if that zero is sharp. The strongest peak of energy loss can lie far higher. Over 8 eV ε₁ often grazes zero, so the plasmon can be many eV wide, and another zero could have counted. Its energy hasn't been tested against measurement."], "values": {"unscreened_plasma_energy_of_free_electrons_eV": 4.4, "least_unscreened_plasma_energy_over_polarisations_eV": 3.27, "polarisation_of_plasmon_and_onset": "along c", "lowest_plasmon_eV": 10.86, "interband_onset_eV": null, "reflectance_percent": {"450 nm": 57, "550 nm": 61, "633 nm": 61, "650 nm": 61}, "permittivity_at_633_nm": {"ε1": 6.6, "ε2": 37}, "interband_ε2": {"0.5 eV": 38, "0.75 eV": 35, "1 eV": 33, "1.25 eV": 29, "1.5 eV": 34, "2 eV": 36, "3 eV": 24, "5 eV": 14}, "colour_CIELAB": {"L*": 82, "a*": -2, "b*": 3, "C*": 4}, "sunlight_absorbed_by_an_opaque_piece_percent": 40, "daylight_through_a_10_nm_film_percent": 12, "width_of_hyperbolic_range_eV": 0.0, "absorption_of_a_small_sphere_in_water_um2_per_um3": {"400 to 700 nm": 9.1, "700 to 1350 nm": 3.2}, "mean_interband_ε2_from_800_to_2500_nm": 33}, "structure": {"cell": {"a": 4.497, "b": 13.391, "c": 3.136}, "sites": [["Sc", "4i", 0, 0.333, 0], ["Mo", "2a", 0, 0, 0], ["Ru", "2c", 0.5, 0, 0.5], ["Ru", "4j", 0, 0.1574, 0.5]], "relaxed_in": "r²SCAN", "starting_structure": "a calculated one from the Alexandria database"}, "ground_state": {"method": "r²SCAN", "program": "dft", "energy_above_hull_meV_per_atom": 22, "magnetic_order": "none"}, "notes_on_the_results": {"notes": ["The free electrons' plasma energy is 4.40 eV (4.6 along a, 3.3 along b and 5.1 along c). The plasmon is given for light polarised along c, where the crystal conducts best. That polarisation's ε₁ first rises through zero at 1.09 eV, but with an ε₂ of 33 that is too damped to count as a plasmon. The lowest zero that is sharp, or has little loss, is the plasmon at 10.86 eV.", "Up to 8 eV, the mean ε₂ of the transitions between bands has a local peak of 40 at 1.8 eV. For light polarised along c, the ε₂ of the transitions between bands is already over 1 at 0.3 eV, the lowest energy that is looked at, so no onset is given. A clear window, in which it stays under 1 just above the plasmon, is looked for only where the plasmon lies under 5 eV.", "At 633 nm, depending on the polarisation, it reflects 65% along a, 60% along b and 57% along c, a contrast of 7 points by the unrounded values.", "The absorption of a small sphere of it in water has no strong, clear peak between 0.5 and 5 eV, but rises to 36 μm² per μm³ by 5 eV. The sphere's plasmon needs ε₁ near −3.5 and a small ε₂.", "From 1.98 eV to 2.97 eV, ε₁ is negative for one polarisation and positive for another, and that is the widest of several such stretches. But to count as hyperbolic it has to be larger in size than ε₂ in both, and no such range is 0.05 eV wide. Within that stretch it comes nearest at 2.25 eV, where ε is −5.1 + 32i along a, 5.5 + 37i along b and 5.7 + 34i along c."]}, "run_times": {"this_property": ["r²SCAN single point with independent-particle optics (6 atoms, 640 k-points, 160-point k-mesh for the optics, 104 bands, k·p interpolation between the k-points): 71 s on 4 vCPUs (AMD EPYC)."]}}